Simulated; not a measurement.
{"title": "Selective deposition: H₂ [hydrogen] on what Ru(PhEt)(Et-chd) [(1-ethyl-1,4-cyclohexadiene)(ethylbenzene)ruthenium] leaves on amorphous HfO₂ with 6.7 OH per nm²", "notation": "A star marks what is bound to the surface. ·H marks a molecule or ligand that has taken up a hydrogen. PhEt is ethylbenzene and Et-chd is 1-ethyl-1,4-cyclohexadiene. ·H₂ marks one that has taken up two. Where an atom is called the face's, it may be the fragment's.", "series": [{"series": "Selective deposition: H₂ [hydrogen] on what Ru(PhEt)(Et-chd) [(1-ethyl-1,4-cyclohexadiene)(ethylbenzene)ruthenium] leaves on each surface", "what_changes": "the surface"}, {"series": "Selective deposition: H₂ [hydrogen] on what each precursor leaves on amorphous HfO₂ with 6.7 OH per nm²", "what_changes": "the precursor"}, {"series": "Selective deposition: each co-reactant on what Ru(PhEt)(Et-chd) [(1-ethyl-1,4-cyclohexadiene)(ethylbenzene)ruthenium] leaves on amorphous HfO₂ with 6.7 OH per nm²", "what_changes": "the co-reactant"}], "method": {"slab": "The slab was cut from a glass that the learned potential PET-MAD-S 1.6 quenched from the melt, and that r²SCAN+rVV10 relaxed to zero stress. Its lower part is held, and carries three split water molecules. That potential placed the water, and annealed the slab, and r²SCAN+rVV10 then chose among several forms. It carries the product of the fastest first reaction that was found, O–H* + Ru(PhEt)(Et-chd) → O–Ru(PhEt)(Et-chd·H)*. For this record DFT relaxed all but the 49 held atoms of the slab's 144 (Hf₂₈RuC₁₆H₃₆O₆₃), in a periodic cell of 11.05 by 10.82 Å at 92° (1.19 nm²) that is 32.5 Å high.", "dft": "Plane-wave PAW DFT, with a cutoff of 540 eV (around which the plane waves fade out), the Γ point alone, Gaussian smearing of 0.01 eV and a dipole correction. Each gas is one molecule in a box, at the same cutoff. Structures were converged on r²SCAN+rVV10's own forces, to 0.03 eV/Å unless a doubt says otherwise, by our optimiser, in which a learned potential only chooses the next point. Each energy is then a single point with a search for lower electronic states, magnetic ones included. The values in HSE06-D3(BJ), optB88-vdW, rev-vdW-DF2 and ωB97M-V are such single points on r²SCAN+rVV10's structures, and not those methods' own minima or saddles. ωB97M-V was run only where r²SCAN+rVV10 gives the slab a gap of over 1.2 eV in all the states concerned.", "search_for_poses": "The bound state is the lowest unreacted one that the searches for reactions met, so only places near the reacting sites were tried.", "search_for_reactions": "The sorts of reaction were chosen by rule, from the molecule's groups and the face's sites. Each was searched with the potential PET-MAD (PET-MAD-S 1.6, learned from r²SCAN without spin), with D3(BJ) added, from many docked starts at a few sites of each kind, by climbing from half-made bonds and by driving them. A second search with a learned potential proposed further paths. DFT followed the likeliest paths of the likeliest sorts, going by their tops and by how firmly their products are held. A product is its own path's, and a lower one may lie at another site. A saddle has a negative curvature in DFT, and was followed down on both sides. No barrier was searched for between the gas, the bound state and a path's own start. A lower path, or another reaction altogether, may exist.", "warnings": "The optimiser's points go through the program's interface for dynamics, which can warn of a trajectory's energy whenever the search jumps to an unrelated structure. A real change of electronic state at a given structure shows against its single point, and is then listed as a doubt.", "states": "All of these are r²SCAN+rVV10's, unless a key names another method. An atom's number is its place in the cell, and a bonded neighbour is any atom within about 1.3 times the sum of the covalent radii, which at a saddle can be a mere contact. Energies count from the surface before the step, with any arriving gas far away. An imaginary wavenumber is from DFT's curvature along a direction that the optimiser's model gave, so its size is a lower limit. A slab's gap and edges are those of the whole thin slab at its k-points, surface states and underside included, so they aren't the material's own. Where a molecule has no bound empty level, its LUMO is a state of its box. The dipole is the whole cell's, and is positive where its positive end is on top. Lists of vibrations hold the other atoms still, and so can give a smaller imaginary one. Positions are those of the molecule and the atoms that hold it, with the vacuum along +z."}, "known_errors": ["This method's transition states missed our check against measurements: r²SCAN+rVV10 put 18 of 19, mostly of small molecules on silicon and metals, lower against the gas than experiments do, and was off by 0.38 eV on average (76% of their mean size, or 3.7 decades in a rate at 250 °C), and rev-vdW-DF2 by 0.30 eV (59%). A second check judged r²SCAN+rVV10's mean errors by pass marks that we fixed beforehand. Its measurements are mostly of small molecules, and its desorptions mostly of weakly bound ones, near 200 K. The 55 free-energy barriers to desorption from metals were 22% off, mostly too high, which passes, but is no better than guessing one value for all (rev-vdW-DF2 was 30% off, mostly too low, and misses). Without Au and Ag r²SCAN+rVV10's error is 32%, which would miss. The 31 on bare oxides and graphite were 18% off, which passes (rev-vdW-DF2 was 29% off, and misses). The 20 prefactors of desorption were 1.5 decades off, mostly too high, which only just passes, but is no better than guessing one value for all. The 16 free-energy barriers to a first reaction on metals were 26% off, mostly too low, which misses (rev-vdW-DF2 was 26% off, mostly too low, and misses). The 14 free-energy barriers to a layer's decomposition on metals were 51% off, mostly too high, which misses, and is no better than guessing one value for all (rev-vdW-DF2 was 50% off, and misses). The worst was four times too high, in a perfect layer that left its fragments no free site, and 3 more layers gave no value. The 10 chances that a precursor reacts at a collision were 4.2 decades off, too high in 8, which misses, and is no better than guessing one value for all (rev-vdW-DF2 was 4.0 decades off, too high in 8, and misses). About half of those references are our estimates from the dose that saturates a face, whereas the calculation is for its best site. The 12 chances that H₂ or CH₄ reacts at a collision with a metal were 1.6 decades off, too high in 12, which passes (rev-vdW-DF2 was 1.0 decades off, too high in 10, and passes). The 43 full layers' densities were 27% off, which misses. On metals the outcome was right for 42 of 43 molecules that react on heating, and 18 of 27 that leave whole, which misses. Another 5 of its slowest cases hadn't ended. No rate was checked for a precursor of Mo, Ru or Hf, on a native oxide, or for any precursor on a layer.", "In r²SCAN+rVV10, 39 bound states moved by 0.02 eV on average (1% of the binding), and by 0.2 eV at most. The tops of 34 fastest reactions moved by 0.11 eV (11% of the barrier): four were lower by 0.1 to 0.5 eV, and three were higher, the worst by 0.8 and 1.2 eV. Once a slower reaction's top fell by 0.5 eV, which made it the fastest. Both searches share their potentials and their rules for sites, so they can miss the same path.", "Outside the rates, energies are electronic ones, extrapolated to no smearing, with no zero-point, thermal or entropy terms and no spin–orbit coupling. They hold for this slab and coverage, and the slab's size wasn't varied for this case.", "The face is one ideal slab, without steps, defects or impurities other than any that its description names, and it carries one such molecule in each cell.", "These are calculated steps on ideal slabs, and no forecast of whether or where a film grows, even where the methods agree. A rule that we built on such steps called 22 of 50 published cases of selective deposition rightly (44%), where always saying “no selectivity” gets 25."], "doubts": ["This is one patch of 1.2 nm² of one glass, whose sites differ from each other and from other patches'.", "The fragment is taken as given. By r²SCAN+rVV10 at 250 °C and 10 Pa it forms at 10^-3.5 s⁻¹ for each site, and falls back at 10^4.6 s⁻¹. That first reaction has doubts of its own."], "binding": {"value": {"quantity": "adsorption energy, which is negative where it binds. With its sign turned it's the barrier to desorption, if none lies in the way of adsorption", "eV": {"r²SCAN+rVV10": -0.14, "HSE06-D3(BJ)": -0.18, "optB88-vdW": -0.2, "rev-vdW-DF2": -0.15, "ωB97M-V": -0.17}, "agreement": "The slab's 5 methods with dispersion agree on the sign, and span 0.06 eV, or 43% of r²SCAN+rVV10's value."}, "held_by": "no bond or hydrogen bond, going by distances", "shortest_distances_Å": {"its H to the face's O": 2.5}, "states": {"the surface alone": {"bonded_neighbours_Å": {"Hf69": "O80 2.08, O76 2.10, O57 2.13, O83 2.16, O40 2.17, O67 2.25, O54 2.30", "O100": "H101 0.97, Hf71 2.02"}, "bader_charges_e": {"Hf69": 2.72, "O100": -1.28}, "gap_eV": {"r²SCAN+rVV10": 2.7, "HSE06-D3(BJ)": 3.81}, "band_edges_from_the_vacuum_eV": {"r²SCAN+rVV10": {"highest_filled": -4.42, "lowest_empty": -1.73}, "HSE06-D3(BJ)": {"highest_filled": -5.02, "lowest_empty": -1.21}}, "dipole_e_Å": 1.03}, "the free molecule": {"bonded_neighbours_Å": {"H145": "H146 0.74", "H146": "H145 0.74"}, "bader_charges_e": {"H145": 0.0, "H146": 0.0}, "homo_lumo_gap_eV": {"r²SCAN+rVV10": 10.91, "HSE06-D3(BJ)": 11.49}}, "the bound molecule": {"bonded_neighbours_Å": {"Hf69": "O80 2.08, O76 2.10, O57 2.13, O83 2.16, O40 2.17, O67 2.25, O54 2.31", "O100": "H101 0.97, Hf71 2.02", "H145": "H146 0.75", "H146": "H145 0.75"}, "bader_charges_e": {"Hf69": 2.72, "O100": -1.28, "H145": 0.03, "H146": -0.04, "sum over the atoms from the gas": -0.01}, "gap_eV": {"r²SCAN+rVV10": 2.68, "HSE06-D3(BJ)": 3.78}, "dipole_e_Å": 1.0}}, "vibrations": {"method": "r²SCAN+rVV10, harmonic, with imaginary wavenumbers written as negative", "moving_atoms": "H2", "zero_point_energy_less_the_reactants_eV": 0.07, "wavenumbers_per_cm": [4313, 413, 373, 186, 161, 111]}, "positions_Å": "O40 9.41 8.09 12.80; O54 11.45 6.87 13.92; O57 11.50 9.91 13.73; O67 7.94 8.75 14.84; Hf69 10.18 8.60 14.76; Hf71 7.44 6.70 15.37; O76 9.63 10.52 15.40; O80 9.47 6.84 15.63; O83 12.04 8.61 15.86; O100 6.71 7.59 17.03; H101 6.08 7.10 17.56; H145 8.60 8.90 18.00; H146 9.24 9.29 18.10"}, "reactions": [{"sort": "scission of its H–H bond across the fragment's bond to the face", "equation": "Ru(PhEt)(Et-chd·H)* + H₂ → RuH(PhEt)(Et-chd·H)* + H*, with that H on an atom that held the fragment, and then RuC₁₆H₂₄ leaves to the gas", "outcome": "All the structures that it had calculated, on any proposed path, were then linked to their near neighbours. The top that is given is the highest structure on the lowest such chain from the whole molecule to a product of this sort, perhaps at another site. A gap in it was bridged by driving the bonds in DFT. That product is the one given on the surface. Any doubts or notes on a saddle or a path are the first search's. The by-product was then taken away and the rest relaxed by DFT, with no saddle for its leaving searched for.", "doubts": ["Its top is the highest structure on the lowest way through all that DFT's search calculated, and may be no true saddle.", "Some of these results are doubtful; see the notes after them."], "values": [{"quantity": "barrier, from the bound molecule to the approximate top", "eV": {"r²SCAN+rVV10": 1.1, "HSE06-D3(BJ)": 0.89, "optB88-vdW": 1.0, "rev-vdW-DF2": 1.05}, "agreement": "The slab's 4 methods with dispersion span 0.21 eV, or 19% of r²SCAN+rVV10's value."}, {"quantity": "energy of the approximate top, from the reactants apart", "eV": {"r²SCAN+rVV10": 0.96, "HSE06-D3(BJ)": 0.71, "optB88-vdW": 0.81, "rev-vdW-DF2": 0.9}, "agreement": "The slab's 4 methods with dispersion agree on the sign, and span 0.25 eV, or 26% of r²SCAN+rVV10's value."}, {"quantity": "reaction energy with all the products on the surface, from the reactants apart", "eV": {"r²SCAN+rVV10": -0.89, "HSE06-D3(BJ)": -1.22, "optB88-vdW": -0.87, "rev-vdW-DF2": -0.89, "ωB97M-V": -0.97}, "agreement": "The slab's 5 methods with dispersion agree on the sign, and span 0.35 eV, or 39% of r²SCAN+rVV10's value."}, {"quantity": "reaction energy with the by-product in the gas, from the reactants apart", "eV": {"r²SCAN+rVV10": 0.65, "HSE06-D3(BJ)": 0.61, "optB88-vdW": 0.85, "rev-vdW-DF2": 0.42, "ωB97M-V": 0.73}, "agreement": "The slab's 5 methods with dispersion agree on the sign, and span 0.43 eV, or 66% of r²SCAN+rVV10's value."}, {"quantity": "desorption energy of the by-product, which includes the surface's relaxation afterwards, with no barrier searched for", "eV": {"r²SCAN+rVV10": 1.53, "HSE06-D3(BJ)": 1.83, "optB88-vdW": 1.72, "rev-vdW-DF2": 1.31, "ωB97M-V": 1.7}, "agreement": "The slab's 5 methods with dispersion agree on the sign, and span 0.52 eV, or 34% of r²SCAN+rVV10's value."}], "states": [{"state": "the approximate top", "lengths_Å": {"H146–O72": 4.77, "Ru106–H145": 2.44, "H145–H146": 0.75, "Ru106–O72": 4.66}, "bonded_neighbours_Å": {"O72": "Hf74 1.99, Hf55 2.00", "Ru106": "9 C at 2.09 to 2.33", "H145": "H146 0.75", "H146": "H145 0.75"}, "bader_charges_e": {"O72": -1.33, "Ru106": 0.77, "H145": -0.01, "H146": 0.01}, "gap_eV": {"r²SCAN+rVV10": 1.04, "HSE06-D3(BJ)": 2.25}, "dipole_e_Å": 1.45}, {"state": "the products together on the surface", "bonded_neighbours_Å": {"O72": "H146 0.98, Hf74 2.11, Hf55 2.18", "Ru106": "H145 1.60, 9 C at 2.13 to 2.32", "H145": "Ru106 1.60", "H146": "O72 0.98"}, "bader_charges_e": {"O72": -1.33, "Ru106": 0.68, "H145": -0.23, "H146": 0.6}, "gap_eV": {"r²SCAN+rVV10": 3.29, "HSE06-D3(BJ)": 4.2}, "dipole_e_Å": 0.37}, {"state": "the product without its by-product", "bonded_neighbours_Å": {"O72": "H146 0.96, Hf74 2.13, Hf55 2.21", "H146": "O72 0.96"}, "bader_charges_e": {"O72": -1.31, "H146": 0.59}, "gap_eV": {"r²SCAN+rVV10": 4.28, "HSE06-D3(BJ)": 5.31}, "dipole_e_Å": 0.45}], "vibrations_at_its_top": {"method": "r²SCAN+rVV10, harmonic, with imaginary wavenumbers written as negative", "moving_atoms": "H4", "zero_point_energy_less_the_reactants_eV": 0.05, "wavenumbers_per_cm": [4234, 2926, 2861, 1432, 1175, 1124, 699, 441, 360, 233, 183, -85]}, "positions_Å": {"the approximate top": "Hf55 4.25 4.73 16.91; O72 5.00 2.94 17.38; Hf74 4.89 1.49 16.03; Ru106 9.02 3.09 19.74; H145 7.28 4.67 20.40; H146 7.22 5.04 21.05", "the product without its by-product": "Hf55 4.19 4.67 16.80; O72 5.05 2.80 17.61; Hf74 4.93 1.32 16.09; H146 5.46 2.81 18.48"}, "notes_on_the_results": {"doubts": ["Its by-product was taken away and the rest relaxed. A short scan of any bond that held it met nothing harder than the reaction itself, but no saddle was searched for, so the rate is an upper limit."]}}, {"sort": "transfer of its hydrogen to the fragment's Et-chd·H", "equation": "Ru(PhEt)(Et-chd·H)* + H₂ → RuH(PhEt)* + Et-chd·H₂", "reacting_bonds": {"where_the_path's_search_began": "with its hydrogen going to a CH bonded to two C and one Ru", "bonds_to_form": ["H146–C131", "Ru106–H145"], "bonds_to_break": ["H145–H146"], "bonds_free_to_break_or_stay": ["Ru106–C131"]}, "outcome": "Two saddles were found on the path. DFT relaxed another start at this site to a minimum with the by-product still adsorbed, and that gives the products on the surface. No way to it was joined. The by-product was then taken away and the rest relaxed by DFT, with no saddle for its leaving searched for.", "doubts": ["Some of these results are doubtful; see the notes after them."], "values": [{"quantity": "barrier, from the bound molecule to the highest saddle", "eV": {"r²SCAN+rVV10": 1.07, "HSE06-D3(BJ)": 1.02, "optB88-vdW": 1.03, "rev-vdW-DF2": 1.12, "ωB97M-V": 1.33}, "agreement": "The slab's 5 methods with dispersion span 0.31 eV, or 29% of r²SCAN+rVV10's value."}, {"quantity": "energy of the highest saddle, from the reactants apart", "eV": {"r²SCAN+rVV10": 0.93, "HSE06-D3(BJ)": 0.84, "optB88-vdW": 0.83, "rev-vdW-DF2": 0.97, "ωB97M-V": 1.16}, "agreement": "The slab's 5 methods with dispersion agree on the sign, and span 0.33 eV, or 35% of r²SCAN+rVV10's value."}, {"quantity": "reaction energy with all the products on the surface, from the reactants apart", "eV": {"r²SCAN+rVV10": -1.52, "HSE06-D3(BJ)": -1.94, "optB88-vdW": -1.51, "rev-vdW-DF2": -1.36, "ωB97M-V": -1.75}, "agreement": "The slab's 5 methods with dispersion agree on the sign, and span 0.58 eV, or 38% of r²SCAN+rVV10's value."}, {"quantity": "reaction energy with the by-product in the gas, from the reactants apart", "eV": {"r²SCAN+rVV10": -0.55, "HSE06-D3(BJ)": -0.78, "optB88-vdW": -0.32, "rev-vdW-DF2": -0.47, "ωB97M-V": -0.69}, "agreement": "The slab's 5 methods with dispersion agree on the sign, and span 0.46 eV, or 84% of r²SCAN+rVV10's value."}, {"quantity": "desorption energy of the by-product, which includes the surface's relaxation afterwards, with no barrier searched for", "eV": {"r²SCAN+rVV10": 0.97, "HSE06-D3(BJ)": 1.16, "optB88-vdW": 1.19, "rev-vdW-DF2": 0.89, "ωB97M-V": 1.05}, "agreement": "The slab's 5 methods with dispersion agree on the sign, and span 0.30 eV, or 31% of r²SCAN+rVV10's value."}], "states": [{"state": "saddle 1", "is": "a saddle", "energy_eV": 0.93, "lengths_Å": {"H146–C131": 3.73, "Ru106–H145": 2.89, "H145–H146": 0.75, "Ru106–C131": 2.12}, "angles_deg": {"H145–H146–C131": 104, "Ru106–C131–H146": 50, "H146–H145–Ru106": 80, "C131–Ru106–H145": 104}, "imaginary_wavenumber_per_cm": 157, "bonded_neighbours_Å": {"Ru106": "O72 2.02, C128 2.10, C131 2.12, C127 2.15, C113 2.25, C114 2.27", "C131": "H142 1.09, C130 1.52, C132 1.52, Ru106 2.12", "H145": "H146 0.75", "H146": "H145 0.75"}, "bader_charges_e": {"Ru106": 0.86, "C131": -0.08, "H145": 0.04, "H146": -0.05}, "gap_eV": {"r²SCAN+rVV10": 1.7, "HSE06-D3(BJ)": 2.8}, "dipole_e_Å": 0.83, "other_bonds_since_the_reactants": "Ru106–C109, Ru106–C110, Ru106–C111 and Ru106–C112 parted"}, {"state": "the products together on the surface", "bonded_neighbours_Å": {"Ru106": "H145 1.60, O72 2.11, O103 2.16, C111 2.13, C112 2.15, C110 2.15, C109 2.17, C113 2.30, C114 2.32", "C131": "H142 1.09, H146 1.10, C130 1.52, C132 1.53", "H145": "Ru106 1.60", "H146": "C131 1.10"}, "bader_charges_e": {"Ru106": 0.95, "C131": 0.07, "H145": -0.23, "H146": -0.04}, "gap_eV": {"r²SCAN+rVV10": 2.93, "HSE06-D3(BJ)": 4.13}, "dipole_e_Å": 0.63}, {"state": "the product without its by-product", "bonded_neighbours_Å": {"Ru106": "H145 1.60, O72 2.11, O103 2.16, C111 2.13, C110 2.15, C112 2.15, C109 2.17, C113 2.30, C114 2.31", "H145": "Ru106 1.60"}, "bader_charges_e": {"Ru106": 0.95, "H145": -0.23}, "gap_eV": {"r²SCAN+rVV10": 2.94, "HSE06-D3(BJ)": 4.1}, "dipole_e_Å": 0.65}], "notes_on_the_results": {"doubts": ["At saddle 1 none of the step's own bonds is clearly forming or breaking: each is either well beyond a bond's length or little changed by the unstable mode, in which H146 moves most. So it's either a very loose saddle or that of another motion on the way, such as a group's turning. Values that rest on it are this path's, and a better path may lie lower."]}}, {"sort": "displacement of the fragment's PhEt", "equation": "Ru(PhEt)(Et-chd·H)* + H₂ → Ru(Et-chd·H)(H₂)* + PhEt, with further changes of bonds", "outcome": "All the structures that it had calculated, on any proposed path, were then linked to their near neighbours. The top that is given is the highest structure on the lowest such chain from the whole molecule to a product of this sort, perhaps at another site. That product lies at about +0.5 eV in r²SCAN+rVV10, but the products that are given are the first search's. Any doubts or notes on a saddle or a path are the first search's.", "doubts": ["Its top is the highest structure on the lowest way through all that DFT's search calculated, and may be no true saddle.", "Some of these results are doubtful; see the notes after them."], "values": [{"quantity": "barrier, from the bound molecule to the approximate top", "eV": {"r²SCAN+rVV10": 1.07, "HSE06-D3(BJ)": 1.02, "optB88-vdW": 1.01, "rev-vdW-DF2": 1.12, "ωB97M-V": 1.33}, "agreement": "The slab's 5 methods with dispersion span 0.32 eV, or 30% of r²SCAN+rVV10's value."}, {"quantity": "energy of the approximate top, from the reactants apart", "eV": {"r²SCAN+rVV10": 0.93, "HSE06-D3(BJ)": 0.84, "optB88-vdW": 0.82, "rev-vdW-DF2": 0.97, "ωB97M-V": 1.16}, "agreement": "The slab's 5 methods with dispersion agree on the sign, and span 0.34 eV, or 37% of r²SCAN+rVV10's value."}, {"quantity": "reaction energy with all the products on the surface, from the reactants apart", "eV": {"r²SCAN+rVV10": -0.09, "HSE06-D3(BJ)": -0.29, "optB88-vdW": -0.11, "rev-vdW-DF2": -0.02, "ωB97M-V": 0.02}, "agreement": "The slab's 5 methods with dispersion lie on both sides of zero, and span 0.31 eV, about a value near zero."}, {"quantity": "reaction energy with the by-product in the gas, from the reactants apart", "eV": {"r²SCAN+rVV10": 0.01, "HSE06-D3(BJ)": 0.01, "optB88-vdW": 0.2, "rev-vdW-DF2": 0.01, "ωB97M-V": 0.22}, "agreement": "The slab's 5 methods with dispersion agree on the sign, and span 0.21 eV."}, {"quantity": "desorption energy of the by-product, which includes the surface's relaxation afterwards, with no barrier searched for", "eV": {"r²SCAN+rVV10": 0.11, "HSE06-D3(BJ)": 0.3, "optB88-vdW": 0.31, "rev-vdW-DF2": 0.03, "ωB97M-V": 0.2}, "agreement": "The slab's 5 methods with dispersion agree on the sign, and span 0.28 eV, or 255% of r²SCAN+rVV10's value."}], "notes": ["Where two minima follow each other on the path, the saddle between them wasn't located. They can differ in conformation or in bonding."], "states": [{"state": "the approximate top", "lengths_Å": {"Ru106–H146": 2.86, "Ru106–C109": 3.05, "Ru106–C110": 3.61, "Ru106–C111": 3.62, "Ru106–C112": 3.04, "Ru106–C113": 2.25, "Ru106–C114": 2.27, "Ru106–H145": 2.89, "H145–H146": 0.75}, "bonded_neighbours_Å": {"Ru106": "O72 2.02, C128 2.10, C131 2.12, C127 2.15, C113 2.25, C114 2.27", "C109": "C110 1.37, C114 1.44, C108 1.50", "C110": "H120 1.08, C109 1.37, C111 1.41", "C111": "H121 1.08, C112 1.37, C110 1.41", "C112": "H122 1.08, C111 1.37, C113 1.43", "C113": "H123 1.08, C112 1.43, C114 1.43, Ru106 2.25", "C114": "H124 1.08, C113 1.43, C109 1.44, Ru106 2.27", "H145": "H146 0.75", "H146": "H145 0.75"}, "bader_charges_e": {"Ru106": 0.86, "C109": -0.03, "C110": -0.03, "C111": -0.02, "C112": -0.05, "C113": -0.1, "C114": -0.12, "H145": 0.04, "H146": -0.05}, "gap_eV": {"r²SCAN+rVV10": 1.7, "HSE06-D3(BJ)": 2.8}, "dipole_e_Å": 0.83}, {"state": "the path's end", "is": "a minimum", "energy_eV": -0.09, "lengths_Å": {"Ru106–H146": 1.73, "Ru106–C109": 3.42, "Ru106–C110": 2.69, "Ru106–C111": 2.86, "Ru106–C112": 3.66, "Ru106–C113": 4.18, "Ru106–C114": 4.08, "Ru106–H145": 1.74, "H145–H146": 0.85}, "bonded_neighbours_Å": {"Ru106": "H143 1.57, H146 1.73, H145 1.74, C127 2.10, C128 2.12, C132 2.12, C131 2.22, O72 2.17", "C109": "C114 1.39, C110 1.41, C108 1.50", "C110": "H120 1.09, C111 1.40, C109 1.41", "C111": "H121 1.08, C112 1.40, C110 1.40", "C112": "H122 1.09, C113 1.39, C111 1.40", "C113": "H123 1.09, C112 1.39, C114 1.40", "C114": "H124 1.09, C109 1.39, C113 1.40", "H145": "H146 0.85, Ru106 1.74", "H146": "H145 0.85, Ru106 1.73"}, "bader_charges_e": {"Ru106": 0.84, "C109": 0.0, "C110": -0.11, "C111": -0.06, "C112": -0.03, "C113": -0.02, "C114": -0.02, "H145": 0.03, "H146": -0.01}, "gap_eV": {"r²SCAN+rVV10": 2.91, "HSE06-D3(BJ)": 4.01}, "dipole_e_Å": 1.0, "other_bonds_since_the_reactants": "Ru106–C132 and Ru106–H143 formed, and C132–H143 parted"}, {"state": "the surface after the step", "is": "a minimum", "lengths_Å": {"Ru106–H146": 1.75, "Ru106–H145": 1.72, "H145–H146": 0.87}, "bonded_neighbours_Å": {"Ru106": "H143 1.58, H145 1.72, H146 1.75, C127 2.11, C132 2.12, C128 2.16, C131 2.17, O72 2.15, O103 2.17", "H145": "H146 0.87, Ru106 1.72", "H146": "H145 0.87, Ru106 1.75"}, "bader_charges_e": {"Ru106": 0.95, "H145": 0.0, "H146": -0.02}, "gap_eV": {"r²SCAN+rVV10": 3.95, "HSE06-D3(BJ)": 4.99}, "band_edges_from_the_vacuum_eV": {"r²SCAN+rVV10": {"highest_filled": -5.16, "lowest_empty": -1.22}, "HSE06-D3(BJ)": {"highest_filled": -5.93, "lowest_empty": -0.94}}, "dipole_e_Å": 0.65, "other_bonds_since_the_reactants": "O103–Ru106, Ru106–C132 and Ru106–H143 formed, and C132–H143 parted"}], "notes_on_the_results": {"doubts": ["Ru106–C109 and Ru106–C114 parted between intermediate 1 and intermediate 2, where no saddle was located, so the saddles given are those of other parts of the step.", "By the path's end, C132–H143 parted too. The energies include that."]}}], "rates": {"about": "Rates are by transition-state theory, from each named method's energies on r²SCAN+rVV10's structures, with a value for each temperature. The spread is the range of the methods' logarithms. rev-vdW-DF2 and optB88-vdW are close kin, so their agreement shows little. Gases are ideal, with their translation, rigid rotation, symmetry number and spin. Calculated vibrations are r²SCAN+rVV10's harmonic ones, of the whole molecule and of the surface's light atoms that it engages. A small imaginary one counts as real, and any under 50 cm⁻¹ is raised to that. Estimated vibrations come from a rule of ours, which turns a gas's rigid motions into soft vibrations and is fitted to calculated ones, so their prefactors are only typical ones. On 919 calculated states, most of them outside that fit, it misses the free energy's thermal part by 12% on average (about 13-fold in a rate at 280 °C), and by far more with bulky ligands, so it's shifted to match a like calculated state where there is one. Every site is taken to cover 0.2 nm², to match the calculated one, to ignore its neighbours and to trap each molecule that strikes it while it's empty. Desorption follows from that by detailed balance. “At once” marks a constant over kT/h, about 10¹³ s⁻¹, where this theory fails and no spread is given. A reaction's rate is how fast an unreacted site is converted for good, if that were its only reaction. A product can fall back until its by-product leaves, or until a further step uses it up, which is assumed to take a second. Only the time that a site spends unreacted is counted, so a rate can exceed that step's. The rate includes the wait for a molecule, so it can't exceed the collisions, and methods that all reach that limit may still differ on the barrier. Tunnelling, other conformers and a weakly bound molecule's free gliding are left out, so the spread isn't the whole error. These are single steps on an ideal face, and not rates of growth.", "celsius": [150, 250, 350, 450], "gas_pressure_Pa": 10, "log10_collisions_with_a_site_per_second": [5.3, 5.2, 5.2, 5.1], "the_whole_molecule": {"vibrations": "calculated", "entropy_of_adsorption_J_per_mol_K_at_250_C_and_1_bar": -83, "desorption": {"log10_prefactor_per_second_at_250_C": 13.3, "arrhenius_activation_energy_eV_at_250_C": {"r²SCAN+rVV10": 0.05, "rev-vdW-DF2": 0.06, "optB88-vdW": 0.1, "HSE06-D3(BJ)": 0.09, "ωB97M-V": 0.08}, "log10_rate_constant_per_second": {"r²SCAN+rVV10": [12.7, 12.9, 12.9, 13.0], "rev-vdW-DF2": [12.6, 12.8, 12.9, 12.9], "optB88-vdW": [12.1, 12.4, 12.5, 12.6], "HSE06-D3(BJ)": [12.3, 12.5, 12.6, 12.7], "ωB97M-V": [12.4, 12.6, 12.7, 12.8], "spread": [0.6, 0.5, 0.4, 0.4]}}, "log10_share_of_sites_taken_if_it_did_not_react": {"r²SCAN+rVV10": [-7.5, -7.7, -7.8, -7.8], "rev-vdW-DF2": [-7.4, -7.6, -7.7, -7.8], "optB88-vdW": [-6.9, -7.1, -7.3, -7.5], "HSE06-D3(BJ)": [-7.0, -7.3, -7.5, -7.6], "ωB97M-V": [-7.2, -7.4, -7.5, -7.6], "spread": [0.6, 0.6, 0.5, 0.3]}}, "reactions": [{"equation": "Ru(PhEt)(Et-chd·H)* + H₂ → RuH(PhEt)(Et-chd·H)* + H*, with that H on an atom that held the fragment, and then RuC₁₆H₂₄ leaves to the gas", "note": "An approximate top stands in for its transition state, so its rate is rough.", "vibrations": "calculated", "over_its_transition_state_from_the_bound_molecule": {"log10_prefactor_per_second_at_250_C": 12.4, "arrhenius_activation_energy_eV_at_250_C": {"r²SCAN+rVV10": 1.09, "rev-vdW-DF2": 1.04, "optB88-vdW": 0.99, "HSE06-D3(BJ)": 0.88}, "log10_rate_constant_per_second": {"r²SCAN+rVV10": [-0.6, 1.9, 3.6, 4.8], "rev-vdW-DF2": [0.0, 2.4, 4.0, 5.1], "optB88-vdW": [0.6, 2.8, 4.4, 5.5], "HSE06-D3(BJ)": [1.9, 3.9, 5.2, 6.2], "spread": [2.5, 2.0, 1.6, 1.4]}}, "log10_reverse_rate_constant_per_second": {"r²SCAN+rVV10": [-6.3, -2.4, 0.4, 2.4], "rev-vdW-DF2": [-5.7, -1.8, 0.8, 2.8], "optB88-vdW": [-4.3, -0.7, 1.7, 3.5], "HSE06-D3(BJ)": [-7.4, -3.2, -0.3, 1.8], "spread": [3.1, 2.5, 2.0, 1.7]}, "desorption_of_its_by_product": {"log10_prefactor_per_second_at_250_C": 20.1, "arrhenius_activation_energy_eV_at_250_C": {"r²SCAN+rVV10": 1.41, "rev-vdW-DF2": 1.18, "optB88-vdW": 1.59, "HSE06-D3(BJ)": 1.7, "ωB97M-V": 1.57}, "log10_rate_constant_per_second": {"r²SCAN+rVV10": [3.3, 6.5, 8.7, 10.2], "rev-vdW-DF2": [6.0, 8.7, 10.5, 11.8], "optB88-vdW": [1.1, 4.8, 7.2, 9.0], "HSE06-D3(BJ)": [-0.2, 3.7, 6.3, 8.2], "ωB97M-V": [1.4, 5.0, 7.4, 9.1], "spread": [6.2, 5.0, 4.2, 3.6]}}, "log10_chance_that_a_colliding_molecule_reacts_before_it_leaves": {"r²SCAN+rVV10": [-13.4, -11.0, -9.4, -8.2], "rev-vdW-DF2": [-12.6, -10.4, -8.9, -7.8], "optB88-vdW": [-11.5, -9.5, -8.1, -7.1], "HSE06-D3(BJ)": [-10.4, -8.6, -7.4, -6.5], "spread": [3.0, 2.4, 2.0, 1.7]}, "log10_rate_per_site_per_second_if_it_were_the_only_reaction": {"r²SCAN+rVV10": [-8.1, -5.8, -4.2, -3.0], "rev-vdW-DF2": [-7.4, -5.2, -3.7, -2.6], "optB88-vdW": [-6.3, -4.3, -3.0, -2.0], "HSE06-D3(BJ)": [-5.2, -3.4, -2.2, -1.3], "spread": [2.9, 2.4, 2.0, 1.7]}}, {"equation": "Ru(PhEt)(Et-chd·H)* + H₂ → RuH(PhEt)* + Et-chd·H₂", "vibrations": "calculated", "over_its_transition_state_from_the_bound_molecule": {"log10_prefactor_per_second_at_250_C": 11.9, "log10_rate_constant_per_second": {"r²SCAN+rVV10": [-0.9, 1.6, 3.2, 4.4], "rev-vdW-DF2": [-1.5, 1.1, 2.8, 4.1], "optB88-vdW": [-0.4, 2.0, 3.6, 4.7], "HSE06-D3(BJ)": [-0.3, 2.0, 3.6, 4.8], "ωB97M-V": [-4.0, -1.0, 1.1, 2.6], "spread": [3.7, 3.0, 2.5, 2.2]}}, "log10_rate_per_site_per_second_if_it_were_the_only_reaction": {"r²SCAN+rVV10": [-8.4, -6.1, -4.5, -3.4], "rev-vdW-DF2": [-8.9, -6.5, -4.9, -3.7], "optB88-vdW": [-7.2, -5.2, -3.8, -2.7], "HSE06-D3(BJ)": [-7.4, -5.3, -3.8, -2.8], "ωB97M-V": [-11.2, -8.4, -6.4, -5.0], "spread": [4.0, 3.2, 2.6, 2.3]}}, {"equation": "Ru(PhEt)(Et-chd·H)* + H₂ → Ru(Et-chd·H)(H₂)* + PhEt, with further changes of bonds", "note": "An approximate top stands in for its transition state, so its rate is rough.", "vibrations": "calculated and estimated", "over_its_transition_state_from_the_bound_molecule": {"log10_prefactor_per_second_at_250_C": 11.9, "log10_rate_constant_per_second": {"r²SCAN+rVV10": [-0.9, 1.6, 3.2, 4.4], "rev-vdW-DF2": [-1.5, 1.1, 2.8, 4.1], "optB88-vdW": [-0.2, 2.1, 3.7, 4.8], "HSE06-D3(BJ)": [-0.3, 2.0, 3.6, 4.8], "ωB97M-V": [-4.0, -1.0, 1.1, 2.6], "spread": [3.8, 3.1, 2.6, 2.2]}}, "log10_rate_per_site_per_second_if_it_were_the_only_reaction": {"r²SCAN+rVV10": [-8.4, -6.1, -4.5, -3.4], "rev-vdW-DF2": [-8.9, -6.5, -4.9, -3.7], "optB88-vdW": [-7.0, -5.0, -3.6, -2.6], "HSE06-D3(BJ)": [-7.4, -5.3, -3.8, -2.8], "ωB97M-V": [-11.2, -8.4, -6.4, -5.0], "spread": [4.2, 3.4, 2.8, 2.4]}}]}, "run_times": ["r²SCAN+rVV10 relaxation, with the learned potential PET-MAD choosing the steps, 20 runs (105 to 146 atoms): 48 to 556 s each on 16 vCPUs (AMD EPYC, Intel Xeon).", "r²SCAN+rVV10 single point, with a search for lower electronic states, 40 runs (105 to 146 atoms): 88 to 1,133 s each on 16 vCPUs (AMD EPYC, Intel Xeon).", "r²SCAN+rVV10 relaxation of a molecule in the DFT code, with the learned potential PET-MAD choosing the steps, 3 runs (2 to 22 atoms): 13 to 81 s each on 8 vCPUs (AMD EPYC, Intel Xeon).", "r²SCAN+rVV10 single point of a molecule in the DFT code, with a search for lower electronic states, 3 runs (2 to 22 atoms): 18 to 130 s each on 8 vCPUs (AMD EPYC, Intel Xeon).", "search for the step's paths with the learned potential PET-MAD and D3(BJ), 3 runs (146 atoms): 4,453 to 14,509 s each on 16 vCPUs (AMD EPYC, Intel Xeon).", "first guesses at the step's saddles with the learned potential PET-MAD and D3(BJ), 3 runs (146 atoms): 302 to 786 s each on 16 vCPUs (AMD EPYC, Intel Xeon).", "searches for saddles and their ends with a learned potential, and not DFT, 9 runs (146 atoms): 3 to 782 s each on one shared H100.", "turning groups about their bonds, with no energies, 3 runs: 2 to 4 s each on 4 vCPUs (AMD EPYC).", "checks of the proposed structures with the learned potential PET-MAD and D3(BJ), 3 runs (146 atoms): 663 to 791 s each on 8 vCPUs (AMD EPYC).", "r²SCAN+rVV10 search for saddles and their ends in the DFT code, with the learned potential PET-MAD choosing the steps, 4 runs (146 atoms): 2,720 to 8,429 s each on 32 vCPUs (AMD EPYC, Intel Xeon).", "anneals by molecular dynamics, and relaxations with a learned potential, and not DFT, 4 runs (124 to 146 atoms): 21 to 66 s each on one shared H100.", "rev-vdW-DF2 single point of a molecule in the DFT code, with a search for lower electronic states, 3 runs (2 to 22 atoms): 10 to 60 s each on 8 vCPUs (AMD EPYC, Intel Xeon).", "optB88-vdW single point of a molecule in the DFT code, with a search for lower electronic states, 3 runs (2 to 22 atoms): 10 to 60 s each on 8 vCPUs (AMD EPYC, Intel Xeon).", "HSE06-D3(BJ) single point of a molecule in the DFT code, with a search for lower electronic states (2 atoms): 9 s on 8 vCPUs (AMD EPYC).", "ωB97M-V single point of a molecule in the DFT code, with a search for lower electronic states (2 atoms): 25 s on 8 vCPUs (AMD EPYC).", "HSE06-D3(BJ) single point of a molecule in the DFT code, with a search for lower electronic states, 3 runs (18 to 41 atoms): 29 to 87 s each on 16 vCPUs (AMD EPYC, Intel Xeon).", "ωB97M-V single point of a molecule in the DFT code, with a search for lower electronic states, 3 runs (18 to 41 atoms): 91 to 228 s each on 16 vCPUs (AMD EPYC, Intel Xeon).", "rev-vdW-DF2 single point, with a search for lower electronic states, 7 runs (105 to 146 atoms): 57 to 143 s each on 16 vCPUs (AMD EPYC, Intel Xeon).", "optB88-vdW single point, with a search for lower electronic states, 7 runs (105 to 146 atoms): 51 to 143 s each on 16 vCPUs (AMD EPYC, Intel Xeon).", "HSE06-D3(BJ) single point, with a search for lower electronic states, 7 runs (105 to 146 atoms): 464 to 638 s each on 16 vCPUs (AMD EPYC).", "ωB97M-V single point, with a search for lower electronic states, 5 runs (105 to 146 atoms): 1,403 to 5,767 s each on 16 vCPUs (AMD EPYC, Intel Xeon).", "rev-vdW-DF2 single points on 5 structures in the DFT code, with a search for lower electronic states, 2 runs (146 atoms): 348 to 1,808 s each on 16 vCPUs (AMD EPYC, Intel Xeon).", "optB88-vdW single points on 5 structures in the DFT code, with a search for lower electronic states, 2 runs (146 atoms): 495 to 1,361 s each on 16 vCPUs (AMD EPYC, Intel Xeon).", "HSE06-D3(BJ) single points on 5 structures in the DFT code, with a search for lower electronic states, 2 runs (146 atoms): 4,542 to 8,830 s each on 16 vCPUs (AMD EPYC, Intel Xeon).", "ωB97M-V single points on 5 structures in the DFT code, with a search for lower electronic states, 2 runs (146 atoms): 14,586 to 35,799 s each on 16 vCPUs (AMD EPYC, Intel Xeon).", "r²SCAN+rVV10 search for saddles and their ends in the DFT code, with the learned potential PET-MAD choosing the steps, 7 runs (146 atoms): 1,441 to 11,314 s each on 16 vCPUs (AMD EPYC, Intel Xeon).", "rev-vdW-DF2 single points on 4 structures in the DFT code, with a search for lower electronic states (146 atoms): 1,008 s on 16 vCPUs (Intel Xeon).", "optB88-vdW single points on 4 structures in the DFT code, with a search for lower electronic states (146 atoms): 416 s on 16 vCPUs (AMD EPYC).", "HSE06-D3(BJ) single points on 4 structures in the DFT code, with a search for lower electronic states (146 atoms): 2,526 s on 16 vCPUs (AMD EPYC).", "ωB97M-V single points on 4 structures in the DFT code, with a search for lower electronic states (146 atoms): 28,219 s on 16 vCPUs (Intel Xeon).", "rev-vdW-DF2 single points on 3 structures in the DFT code, with a search for lower electronic states (146 atoms): 548 s on 16 vCPUs (Intel Xeon).", "optB88-vdW single points on 3 structures in the DFT code, with a search for lower electronic states (146 atoms): 333 s on 16 vCPUs (Intel Xeon).", "HSE06-D3(BJ) single points on 3 structures in the DFT code, with a search for lower electronic states (146 atoms): 1,941 s on 16 vCPUs (Intel Xeon).", "ωB97M-V single points on 3 structures in the DFT code, with a search for lower electronic states (146 atoms): 6,039 s on 16 vCPUs (AMD EPYC).", "r²SCAN+rVV10 force constants by finite differences in the DFT code, 25 runs (41 to 146 atoms): 100 to 2,199 s each on 16 vCPUs (AMD EPYC, Intel Xeon).", "r²SCAN+rVV10 force constants by finite differences in the DFT code, 2 runs (2 to 22 atoms): 25 to 725 s each on 8 vCPUs (AMD EPYC).", "a run of the DFT code that needed more memory (146 atoms): 1,575 s on 16 vCPUs (AMD EPYC).", "ωB97M-V single point, with a search for lower electronic states (146 atoms): 2,001 s on 32 vCPUs (AMD EPYC).", "r²SCAN+rVV10 relaxation of a molecule in the DFT code, with the learned potential PET-MAD choosing the steps (41 atoms): 63 s on 16 vCPUs (AMD EPYC).", "r²SCAN+rVV10 single point of a molecule in the DFT code, with a search for lower electronic states (41 atoms): 73 s on 16 vCPUs (AMD EPYC).", "rev-vdW-DF2 single point of a molecule in the DFT code, with a search for lower electronic states (41 atoms): 25 s on 16 vCPUs (AMD EPYC).", "optB88-vdW single point of a molecule in the DFT code, with a search for lower electronic states (41 atoms): 35 s on 16 vCPUs (AMD EPYC)."]}